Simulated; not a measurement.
{"property": "capture of carriers at a defect's level", "host": "α-Al₂O₃", "formula": "Al2O3", "space_group": "R-3c", "defect": "C on a site of Al next to Zn on a site of Al", "symbol": "C_Al–Zn_Al", "level": "(+2/+1)", "series": ["Capture at the levels of C_Al–Zn_Al in α-Al₂O₃", "Capture at the (+2/+1) level of C_Al in α-Al₂O₃, alone and with a neighbouring defect", "Capture at the (+2/+1) level of Zn_Al in α-Al₂O₃, alone and with a neighbouring defect"], "method": "Every value is calculated by DFT, and not measured, in our plane-wave PAW DFT code. Each is under its method's name: the screened hybrid HSE06; DD-r²SCAN, which is r²SCAN with a share of 1/ε∞ = 0.322 of unscreened exact exchange; the middle-range hybrid HISS; or plain r²SCAN, whose gap is too narrow. The cell has 190 sites, on r²SCAN's lattice, with one mean-value k-point and smooth cutoffs centred on 510 eV (HSE06 and HISS) and 540 eV (DD-r²SCAN and r²SCAN). Each charge's start came from a search of many sites, shapes and spins in r²SCAN and HSE06, on an earlier build. HSE06 relaxed those starts. To find two states that a downhill path joins, one charge's structure is then given the other charge and relaxed. Each method relaxed both states at those spins, and followed each along the line through the minima, with closed shells kept unpolarised. Lower electronic states were searched for at both minima's structures, and not at the other points. The points take a looser SCF tolerance than the default, which moved a test's energy by under 0.2 meV. Where the carrier leaves its orbital on the defect, the difference of the two curves is extended as a straight line. Levels have Kumagai and Oba's correction (Phys. Rev. B 89, 195205), and count from that method's own band edges. The ions beyond the cell are added, as a second vibration that a point charge displaces, to the relaxation energies, Huang–Rhys factors, light, barriers and cross-sections. Cross-sections follow Alkauskas, Yan and Van de Walle (Phys. Rev. B 90, 075202), on each method's anharmonic curves. All take HSE06's electron–phonon coupling with the bands within 26 meV of the edge, uncorrected for the cell's charge, and a point charge's Sommerfeld factor at HSE06's harmonic mean mass. That analysis is by our own code. There is no spin–orbit coupling, dispersion term, vibrational entropy or narrowing of the gap by vibrations.", "lab_check": {"result": "This kind missed most of the marks that were set before it was compared with measurements. Only its levels passed. The figures are HSE06's, mostly for Si, Ge and GaN, and no gate oxide or silicon nitride was checked.", "levels": "Passed in HSE06 and DD-r²SCAN, and missed in the other two. 55 of 57 were found, and missed by 0.13 eV on average (10% of the gap), and by up to 0.67. DD-r²SCAN's missed by 0.13, HISS's by 0.18 and r²SCAN's by 0.28. Differences within a host missed by 0.14 eV, which is 90% of their mean size, though those over 0.2 eV had the right sign in 93% of pairs. The only three in oxides (Ga₂O₃ and ZnO) were all about 0.4 eV too shallow (34 to 71% of their depth). HSE06's gaps of GaN and AlN are 8% too narrow, and the other hybrids' 5 to 16% too wide. Oxides' gaps may be further off.", "relaxation_energies": "Missed. 20 were too large by 0.17 eV on average (53% of the measured mean), as an offset and not a factor, and the other hybrids' were larger still. In GaN about 0.07 eV of that comes from how the measured ones are defined. Changes within a host were good to 28%, and those over 0.1 eV had the right sign in 96% of pairs. Ten phonon energies were 37% too low, largely as they leave out the ions beyond the cell.", "light": "Missed. All 16 energies were too low, by 0.45 eV on average (17%; DD-r²SCAN's missed by 12% and HISS's by 11%) and by up to 1.3 in ZnO, though changes over 0.2 eV within a host all had the right sign. Ten widths in GaN were within 11% on average, but their order was unreliable.", "cross_sections": "Missed badly. 30 of 44 got a value. The 16 that release under three times their relaxation energy were off by a median factor of 10, and by up to 10⁵. The other 14 were off by a median factor of about 6,000, and by up to 10¹⁰ or more, nearly all too low, as were all 7 at attractive centres.", "barriers": "Missed. The cross-sections' own had a value for only 11, which missed by 0.02 eV on average, or as much as their size. Of the 16 classical barriers on the curves, 8 were under 0.1 eV, and the rest were 0.12 to 2.3 eV. So a high barrier or a small cross-section here doesn't show that the real capture is slow."}, "known_error": "A random sample, of 69 levels of 25 defects, was repeated in HSE06 in a cell about twice as large, at one k-point. In gaps over 2 eV the levels moved by 0.3% of the gap on average, the relaxation energies by 1.5% of their mean and the barriers by 5% of theirs. In narrower gaps those were 1.3%, 7% and 27%, the last mostly in a few cases. Cross-sections typically moved under twofold, but at worst by over 10⁵ (in Ge). By the later, fuller set of those repeats, about one in nine distances between the minima, and one in seven Huang–Rhys factors, moved by 10% or more. Searching 26 crossings in all coordinates changed their barriers by about 20% of their mean, and lowered 5 by over 0.1 eV. In a small cell, VASP's HSE06 repeated 172 sums of the two relaxation energies to 0.3% of their mean in the wider gaps, and to 0.5% in the narrower. In one more it ended in another electronic state, and was 55% higher. A barrier that rests on an extended curve is rough. Searching 61 defects again, with three times the random moves, found a lower state at 7 of their 183 stable charges (4%).", "definitions": "Q is the mass-weighted distance along the straight line from the higher charge's minimum (x = 0) to the lower's (x = 1). A charge's relaxation energy is its energy at the other's structure above its own minimum. Its phonon energy is from the cell's curvature along Q about that minimum, and its Huang–Rhys factor counts the phonons in its relaxation. A barrier on the curves is the least classical energy at which the two states meet, with the carrier at its band's edge. Tunnelling or a crossing off the line can make a real activation energy far lower, and a repulsive centre's field adds to it. Marcus's is (released − λ)²/4λ, for the mean relaxation energy λ, where the two are within twofold. A capture is inverted if it releases more than the final charge's relaxation energy. Light's energies are vertical ones, between the level and that band's edge. They're given where they lie in the gap and both charges keep the carrier on the defect, and don't show that it glows. A width is at half height, for a Gaussian. It takes one vibration along the line for all those in the cell, and so is narrower than they would give wherever soft and stiff ones both take part. A cross-section is for direct capture by many phonons alone, into one final structure, and is the coefficient over √(3kT/m), with the density-of-states mass. It leaves out capture through excited or hydrogen-like states, other vibrations, Auger capture and light, so a real one can be far larger. The carrier is taken to be in its band, though many oxides trap holes by themselves. A host's atom between the sites, with an empty site beside it, has sometimes just swung aside by about 1 Å, with its bonds whole. A small v is a vacancy.", "notes_with_values_in_HSE06_unless_they_name_another_method": ["Some of these results are doubtful; see the notes after them."], "band_gap_eV": {"HSE06": 8.11, "DD-r²SCAN": 10.15, "HISS": 9.45, "r²SCAN": 7.15}, "level_above_valence_band_eV": {"HSE06": 0.57, "DD-r²SCAN": 1.64, "HISS": 1.08, "r²SCAN": -0.03}, "distance_between_the_minima_u½Å": {"HSE06": 1.69, "DD-r²SCAN": 1.78, "HISS": 1.77, "r²SCAN": 1.32}, "longest_move_of_an_atom_Å": {"HSE06": 0.15, "DD-r²SCAN": 0.18, "HISS": 0.18, "r²SCAN": 0.11}, "part_of_each_relaxation_energy_from_ions_beyond_the_cell_eV": 0.39, "states": [{"charge": 2, "net_spin_μB": 2, "structure_in_HSE06": "One C lies 0.85 Å from a 6-fold site of Al, with 3 O at 1.28 to 1.30 Å. One Zn lies on a 6-fold site of Al, with 6 O at 1.92 to 2.37 Å. Those two atoms are 3.17 Å apart.", "relaxation_is_a_rough_one_from_an_extended_curve_in": "HSE06, HISS and r²SCAN", "relaxation_energy_eV": {"HSE06": 1.36, "DD-r²SCAN": 1.6, "HISS": 1.62, "r²SCAN": 0.59}, "phonon_energy_meV": {"HSE06": 54, "DD-r²SCAN": 57, "HISS": 57, "r²SCAN": 39}, "Huang_Rhys_factor": {"HSE06": 22.0, "DD-r²SCAN": 25.0, "HISS": 25.0, "r²SCAN": 8.7}}, {"charge": 1, "net_spin_μB": 1, "structure_in_HSE06": "One C lies 0.88 Å from a 6-fold site of Al, with 3 O at 1.27 to 1.30 Å. One Zn lies on a 6-fold site of Al, with 6 O at 1.92 to 2.39 Å. Those two atoms are 3.17 Å apart.", "relaxation_energy_eV": {"HSE06": 1.44, "DD-r²SCAN": 1.73, "HISS": 1.73, "r²SCAN": 0.94}, "phonon_energy_meV": {"HSE06": 59, "DD-r²SCAN": 62, "HISS": 62, "r²SCAN": 58}, "Huang_Rhys_factor": {"HSE06": 21.0, "DD-r²SCAN": 25.0, "HISS": 25.0, "r²SCAN": 13.0}}], "electron_capture": {"reaction": "C_Al–Zn_Al(+2) + e⁻ → C_Al–Zn_Al(+1)", "centre": "attractive", "energy_released_eV": {"HSE06": 7.54, "DD-r²SCAN": 8.51, "HISS": 8.37, "r²SCAN": 7.18}, "barrier_rests_on_an_extended_curve_in": "HSE06, DD-r²SCAN, HISS and r²SCAN", "barrier_on_the_curves_eV": {"HSE06": "over 2.5", "DD-r²SCAN": "over 2.5", "HISS": "over 2.5", "r²SCAN": "over 2.5"}, "Marcus's_barrier_eV": {"HSE06": "over 2.5", "DD-r²SCAN": "over 2.5", "HISS": "over 2.5", "r²SCAN": "over 2.5"}, "emitted_light_eV": {"HSE06": 6.1, "DD-r²SCAN": 6.79, "HISS": 6.64, "r²SCAN": 6.24}, "its_width_at_0_K_eV": {"DD-r²SCAN": 0.81, "HISS": 0.81, "r²SCAN": 0.62}, "absorbed_light_that_frees_the_carrier_eV": {"DD-r²SCAN": 10.11}, "doubts_on_the_cross_section": "In HSE06 the capture releases over three times its relaxation energy, where one vibration gives far too little, and other routes usually take over. The coupling along the line is very weak, as it is where symmetry forbids it, so other vibrations, or a band just past the edge, may carry the capture. The coupling was taken at a minimum beyond the stretch over which the curves follow one orbital, so it may be another orbital's. An attractive centre often captures much faster through its hydrogen-like states.", "direct_multiphonon_cross_section_at_300_K_cm²": {"HSE06": "under 1e-24", "DD-r²SCAN": "under 1e-24", "HISS": "under 1e-24", "r²SCAN": "under 1e-24"}, "in_HSE06": {"coupling_eV_per_u½Å": 0.0028, "coupling_taken_at": "C_Al–Zn_Al(+2)", "Sommerfeld_factor_at_300_K": 20.0}}, "hole_capture": {"reaction": "C_Al–Zn_Al(+1) + h⁺ → C_Al–Zn_Al(+2)", "centre": "repulsive", "energy_released_eV": {"HSE06": 0.57, "DD-r²SCAN": 1.64, "HISS": 1.08, "r²SCAN": -0.03}, "barrier_rests_on_an_extended_curve_in": "HSE06 and HISS", "barrier_on_the_curves_eV": {"DD-r²SCAN": 0.0, "HISS": 0.05}, "Marcus's_barrier_eV": {"HSE06": 0.12, "DD-r²SCAN": 0.0, "HISS": 0.05, "r²SCAN": 0.2}, "absorbed_light_that_frees_the_carrier_eV": {"HSE06": 2.01, "DD-r²SCAN": 3.36, "HISS": 2.81, "r²SCAN": 0.91}, "doubts_on_the_cross_section": "The coupling was taken at a minimum beyond the stretch over which the curves follow one orbital, so it may be another orbital's.", "direct_multiphonon_cross_section_at_300_K_cm²": {"HSE06": 3.1e-19, "DD-r²SCAN": 1.5e-17, "HISS": 3.1e-18, "r²SCAN": 2.1e-20}, "its_range_among_the_hybrids_in_decades": 1.7, "in_HSE06": {"coupling_eV_per_u½Å": 0.039, "coupling_taken_at": "C_Al–Zn_Al(+2)", "Sommerfeld_factor_at_300_K": 0.0013, "coefficient_at_300_K_cm³_per_s": 2.4e-12, "cross_section_cm²": {"150 K": 2.5e-20, "450 K": 1.3e-18}, "its_activation_energy_near_300_K_eV": 0.1}}, "agreement_between_methods": {"the_level_lies": {"in the gap's lower half": "HSE06, DD-r²SCAN and HISS", "outside the gap": "r²SCAN"}, "the_lower_barrier_on_the_curves_is": {"the hole's": "HSE06, DD-r²SCAN, HISS and r²SCAN"}, "the_electron's_capture_is": {"inverted": "HSE06, DD-r²SCAN, HISS and r²SCAN"}, "the_hole's_capture_is": {"not inverted": "HSE06, HISS and r²SCAN", "inverted": "DD-r²SCAN"}, "range_of_λ_among_the_hybrids_as_percent_of_its_mean": 18}, "atoms_in_HSE06": {"orbital_that_takes_the_carrier": "By Löwdin's projections at x = 0.5 and one k-point, which can make like atoms differ, it has 62% on O10 (mostly p) and 17% on O14 (mostly p), and 5% on the half of the atoms that is furthest from the defect.", "bonds_and_near_distances_that_change_most_Å_from_+2_to_+1": ["O10–O14 2.42 → 2.64", "Al3–O10 2.058 → 1.884", "Al1–O11 1.901 → 2.021", "Al1–O10 1.880 → 1.767", "Al3–O13 1.855 → 1.961", "Al2–O12 1.869 → 1.967", "O14–Al4 2.051 → 1.953"], "columns": "atom | place at x = 0, in Å from the defect's middle | move to x = 1, in Å | moments at x = 0 and 1, in μB | Bader charges likewise", "nearest_atoms": ["C1 | -0.02 -1.41 0.73 | 0.01 0.02 0.03 | 0.01 0.00 | 2.39 2.39", "Zn1 | 0.02 1.41 -0.73 | -0.02 0.00 -0.01 | 0.03 0.03 | 1.41 1.41", "O1 | -0.68 -0.31 0.75 | 0.02 0.02 0.07 | 0.01 0.00 | -1.38 -1.39", "O2 | 1.27 -1.39 0.73 | 0.01 0.01 0.00 | 0.01 0.01 | -1.40 -1.41", "O3 | -0.67 -2.53 0.73 | 0.01 0.02 0.04 | 0.01 0.00 | -1.41 -1.42", "O4 | 1.02 2.87 -1.47 | 0.00 0.00 0.00 | 0.01 0.01 | -1.63 -1.63", "O5 | -1.77 1.46 -1.45 | -0.01 0.01 -0.01 | 0.01 0.01 | -1.62 -1.62", "O6 | 0.77 -0.15 -1.65 | 0.04 0.03 0.02 | 0.73 0.73 | -0.98 -0.97", "O7 | 1.47 1.39 0.81 | 0.00 0.00 0.00 | 0.00 0.00 | -1.67 -1.67", "O8 | -0.77 2.60 0.82 | 0.00 0.00 0.00 | 0.01 0.01 | -1.66 -1.66", "O9 | 0.76 -2.66 -1.59 | 0.02 -0.04 0.01 | 0.07 0.04 | -1.65 -1.68", "O10 | -1.64 -1.44 -1.65 | 0.10 0.05 0.08 | 0.70 0.00 | -1.08 -1.70", "Al1 | -2.48 -2.77 -0.63 | 0.08 0.10 -0.08 | 0.01 0.00 | 2.59 2.59", "Al2 | -2.47 0.08 -2.35 | 0.05 -0.10 0.04 | 0.01 0.00 | 2.59 2.59", "Al3 | 0.05 -1.45 -2.83 | -0.09 -0.01 0.12 | 0.02 0.01 | 2.59 2.59", "O11 | -3.03 -3.96 0.74 | 0.01 0.02 -0.01 | 0.00 0.00 | -1.72 -1.72", "O12 | -3.12 1.26 -3.64 | -0.01 -0.01 0.01 | 0.00 0.00 | -1.73 -1.72", "O13 | 1.69 -1.28 -3.69 | -0.02 0.00 0.03 | 0.00 0.00 | -1.72 -1.72", "O14 | -3.10 -1.30 -3.57 | -0.05 0.03 -0.09 | 0.17 0.00 | -1.59 -1.73", "Al4 | -2.36 0.01 -4.97 | -0.03 -0.01 0.03 | 0.00 0.00 | 2.59 2.59", "O15 | 1.46 -4.16 -3.65 | 0.00 -0.01 0.00 | 0.00 0.00 | -1.72 -1.72"]}, "curves_in_HSE06": {"columns": "x | Q in u½Å | the cell's energy in eV above its own minimum, of C_Al–Zn_Al(+2) | of C_Al–Zn_Al(+1). Brackets mark a point that the curve leaves out, as one charge's electrons are changing their state there or before it, and a dash one that wasn't obtained.", "points": ["-1.57 | -2.67 | 2.608 | –", "-1.16 | -1.97 | 1.405 | –", "-0.77 | -1.30 | 0.605 | –", "-0.38 | -0.65 | 0.147 | (1.625)", "0.00 | 0.00 | 0.000 | (1.048)", "0.25 | 0.42 | 0.061 | 0.644", "0.50 | 0.85 | 0.234 | 0.295", "0.75 | 1.27 | (0.477) | 0.075", "1.00 | 1.69 | (0.643) | 0.000", "1.34 | 2.28 | (0.852) | 0.146", "1.69 | 2.87 | (1.334) | 0.608", "2.04 | 3.46 | (2.140) | 1.410", "2.40 | 4.07 | – | 2.612"]}, "host_crystal": {"primitive_cell_Å": ["-4.7596 0.0000 0.0000", "2.3798 -4.1219 0.0000", "-2.3798 1.3740 4.3321"], "supercell_matrix": [[-2, -3, -1], [0, 2, -1], [3, 0, -1]], "nearest_image_Å": 12.7, "means_over_directions_in_r²SCAN": {"optical_permittivity": 3.1, "static_permittivity": 10.1, "mean_longitudinal_optical_phonon_meV": 108}, "masses_of_one_band_and_valley_in_HSE06": {"electron": {"density_of_states": 0.38, "harmonic_mean": 0.38}, "hole": {"density_of_states": 2.1, "harmonic_mean": 0.9}}}, "notes_on_the_results": {"notes_with_values_in_HSE06_unless_they_name_another_method": ["In HSE06 the carrier changes its orbital on the defect between the minima. The curves keep to one orbital, so barriers beyond that change are less sure.", "In r²SCAN the level lies outside the gap, so one of the two charges would give up its carrier to a band."]}, "run_times": ["HSE06 relaxation and search for lower electronic states in our DFT code, 3 runs (190 atoms): 24 to 36 s each on one H100.", "HSE06 in our DFT code: both charges' relaxations, the points of both curves, and the searches for lower electronic states (190 atoms): 226 s on one H100.", "HSE06 relaxation of the perfect supercell, and band edges in the primitive cell, in our DFT code (190 atoms): 22 s on one H200.", "HSE06 electron–phonon couplings with the band edges in our DFT code (190 atoms): 140 s on one H100.", "DD-r²SCAN in our DFT code: both charges' relaxations, the points of both curves, and the searches for lower electronic states (190 atoms): 280 s on one H100.", "DD-r²SCAN relaxation of the perfect supercell, and band edges in the primitive cell, in our DFT code (190 atoms): 14 s on one H200.", "HISS in our DFT code: both charges' relaxations, the points of both curves, and the searches for lower electronic states (190 atoms): 241 s on one H100.", "HISS relaxation of the perfect supercell, and band edges in the primitive cell, in our DFT code (190 atoms): 28 s on one H200.", "r²SCAN in our DFT code: both charges' relaxations, the points of both curves, and the searches for lower electronic states (190 atoms): 1,015 s on 32 vCPUs (AMD EPYC 9755).", "r²SCAN relaxation of the perfect supercell, and band edges in the primitive cell, in our DFT code (190 atoms): 12 s on 32 vCPUs (AMD EPYC)."]}